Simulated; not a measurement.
{"formula": "Sc3Mg3Ag2", "space_group": "Pmmm", "property": "optical response and colour of a metal", "method": {"name": "r²SCAN", "program": "dft", "known_error": "In our tests on 21 metals, its reflectance near 633 nm missed the measured one by 4 percentage points in the median, but by 19 to 28 in copper, TiN and AuAl₂, and in an earlier test by 38 in VN."}, "notes": ["The spectrum is that of independent particles, without local fields or spin–orbit coupling. The free electrons' damping isn't calculated, but taken as 0.1 eV. The transitions between bands are smeared by 0.1 eV, and their lifetimes, which would smooth peaks and dips, are left out.", "A reflectance is a flat surface's at normal incidence, and the colour is that of its mirror reflection in daylight. They and ε are means over polarisations. The film is free-standing and has that mean ε, and the sunlight is AM1.5G. The sphere is far smaller than the wavelength, and a value for a range is a mean over photon energy.", "r²SCAN puts the filled d bands of Ag too high, so any transitions from them begin too low, in a true metal by some tenths of an eV.", "The lowest plasmon is taken as the first energy at which ε₁ rises through zero with an ε₂ under 2, or under 5 if that zero is sharp. The strongest peak of energy loss can lie far higher. Over 8 eV ε₁ often grazes zero, so the plasmon can be many eV wide, and another zero could have counted. Its energy hasn't been tested against measurement."], "values": {"unscreened_plasma_energy_of_free_electrons_eV": 3.72, "least_unscreened_plasma_energy_over_polarisations_eV": 3.42, "polarisation_of_plasmon_and_onset": "along a", "lowest_plasmon_eV": 11.65, "interband_onset_eV": null, "reflectance_percent": {"450 nm": 48, "550 nm": 50, "633 nm": 54, "650 nm": 55}, "permittivity_at_633_nm": {"ε1": -3.8, "ε2": 13}, "interband_ε2": {"0.5 eV": 77, "0.75 eV": 37, "1 eV": 26, "1.25 eV": 18, "1.5 eV": 17, "2 eV": 12, "3 eV": 7.9, "5 eV": 8.1}, "plasmonic_quality_−ε1/ε2_at_633_nm": 0.3, "colour_CIELAB": {"L*": 77, "a*": 1, "b*": 4, "C*": 4}, "sunlight_absorbed_by_an_opaque_piece_percent": 41, "daylight_through_a_10_nm_film_percent": 35, "width_of_hyperbolic_range_eV": 0.0, "absorption_of_a_small_sphere_in_water_um2_per_um3": {"400 to 700 nm": 26, "700 to 1350 nm": 7.0}, "mean_interband_ε2_from_800_to_2500_nm": 30}, "structure": {"cell": {"a": 4.781, "b": 4.848, "c": 7.19}, "sites": [["Sc", "1a", 0, 0, 0], ["Sc", "1c", 0, 0, 0.5], ["Sc", "1f", 0.5, 0.5, 0], ["Mg", "1h", 0.5, 0.5, 0.5], ["Mg", "2r", 0, 0.5, 0.2587], ["Ag", "2s", 0.5, 0, 0.2437]], "relaxed_in": "r²SCAN", "starting_structure": "a calculated one from the Alexandria database"}, "ground_state": {"method": "r²SCAN", "program": "dft", "energy_above_hull_meV_per_atom": 30, "magnetic_order": "none"}, "notes_on_the_results": {"notes": ["The free electrons' plasma energy is 3.72 eV (4.2 along a, 3.4 along b and 3.5 along c). The plasmon is given for light polarised along a, where the crystal conducts best. That polarisation's ε₁ first rises through zero at 3.70 eV, but with an ε₂ of 6.4 that is too damped to count as a plasmon. The lowest zero that is sharp, or has little loss, is the plasmon at 11.65 eV.", "Up to 8 eV, the mean ε₂ of the transitions between bands has a local peak of 9.2 at 5.2 eV. For light polarised along a, the ε₂ of the transitions between bands is already over 1 at 0.3 eV, the lowest energy that is looked at, so no onset is given. A clear window, in which it stays under 1 just above the plasmon, is looked for only where the plasmon lies under 5 eV.", "At 633 nm, depending on the polarisation, it reflects 56% along a, 51% along b and 55% along c, a contrast of 4 points by the unrounded values.", "The absorption of a small sphere of it in water has no strong, clear peak between 0.5 and 5 eV, but rises to 53 μm² per μm³ by 5 eV. The sphere's plasmon needs ε₁ near −3.5 and a small ε₂.", "From 3.52 eV to 5.20 eV, ε₁ is negative for one polarisation and positive for another, and that is the widest of several such stretches. But to count as hyperbolic it has to be larger in size than ε₂ in both, and no such range is 0.05 eV wide. Within that stretch it comes nearest at 5.09 eV, where ε is 1.8 + 9.7i along a, −1.6 + 8.5i along b and 0.12 + 8.5i along c."]}, "run_times": {"this_property": ["r²SCAN single point with independent-particle optics (8 atoms, 392 k-points, 196-point k-mesh for the optics, 115 bands, k·p interpolation between the k-points): 78 s on 4 vCPUs (AMD EPYC)."]}}